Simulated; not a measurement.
{"material": "amorphous Sb₁₉Ge₁₂Te₃₈Se₃₁", "nominal_atomic_percent": {"Ge": 12.0, "Sb": 19.0, "Se": 31.0, "Te": 38.0}, "how_its_cells_were_made": "A learned potential (a NEP) cooled 6 melts of about 100 atoms (starting temperature 1200 K) at 0.7 K/ps, under 0.3 GPa, and another, PET-MAD, annealed them. VASP, in r²SCAN+rVV10 without spin, then relaxed each glass's atoms and volume at 0 K. The melts were cooled under a load, which was chosen to bring six trial glasses near their measured densities. So fast a quench leaves more disorder than a real glass has, and the composition may really crystallise or unmix.", "cell": "Number 5 of 6. One cell's values scatter about the glass's.", "atoms_in_the_cell": {"Ge": 12, "Sb": 18, "Se": 30, "Te": 37}, "structure": {"method": "A learned potential's quench, last relaxed in r²SCAN+rVV10 by our DFT code.", "cubic_cell_side_angstrom": 14.68, "positions_angstrom": {"Ge": [[6.36, 14.6, 8.72], [11.28, 12.18, 11.87], [12.31, 0.72, 8.47], [1.55, 11.37, 2.26], [14.65, 7.9, 4.79], [14.4, 10.05, 7.59], [12.83, 5.28, 10.11], [10.34, 14.09, 1.7], [8.7, 13.31, 10.4], [0.42, 8.02, 1.28], [0.02, 4.45, 0.63], [5.01, 9.57, 1.04]], "Sb": [[3.72, 13.96, 14.04], [6.95, 1.45, 0.43], [8.32, 11.33, 2.18], [4.67, 9.44, 4.93], [10.51, 5.2, 7.08], [3.55, 3.42, 0.55], [14.53, 13.92, 6.21], [6.72, 4.74, 4.32], [2.94, 5.03, 4.3], [4.07, 13.07, 6.31], [11.26, 3.2, 1.2], [4.37, 4.27, 7.7], [0.46, 11.84, 13.18], [5.05, 1.99, 11.56], [7.79, 9.61, 12.92], [9.16, 8.72, 4.83], [12.04, 8.8, 10.34], [0.82, 2.53, 8.67]], "Se": [[9.19, 13.02, 12.71], [1.06, 8.22, 6.87], [8.3, 0.91, 9.76], [6.14, 10.09, 6.96], [10.83, 3.9, 10.24], [2.72, 10.42, 0.25], [4.54, 6.43, 6.28], [8.3, 13.98, 2.85], [1.78, 7.99, 3.25], [1.71, 4.42, 7.17], [14.42, 10.04, 9.94], [6.69, 12.38, 9.59], [13.31, 2.53, 7.26], [6.05, 3.56, 13.86], [11.84, 10.06, 12.68], [13.37, 2.76, 14.33], [10.65, 12.19, 9.56], [2.02, 7.71, 14.25], [10.61, 11.9, 0.9], [6.41, 11.57, 0.4], [6.06, 14.56, 12.68], [12.92, 6.9, 11.84], [0.99, 11.6, 6.29], [12.67, 6.61, 8.17], [1.56, 5.31, 13.68], [0.11, 4.08, 10.65], [14.06, 13.82, 8.78], [4.22, 0.72, 9.21], [14.02, 10.12, 1.39], [10.33, 1.09, 0.0]], "Te": [[11.77, 1.59, 10.89], [2.49, 1.54, 12.8], [7.21, 3.99, 8.63], [2.12, 7.0, 10.15], [10.35, 14.6, 6.82], [3.86, 9.0, 9.43], [12.84, 9.66, 4.0], [13.14, 13.82, 12.54], [9.78, 5.0, 13.51], [6.74, 8.4, 3.31], [8.19, 2.98, 2.64], [13.93, 5.37, 4.8], [4.49, 0.91, 1.83], [4.7, 2.82, 4.95], [12.57, 14.39, 3.03], [13.09, 6.44, 1.1], [2.33, 0.48, 5.53], [4.62, 12.03, 3.71], [8.64, 6.23, 1.04], [2.53, 12.69, 11.41], [4.7, 5.63, 2.13], [0.94, 13.61, 0.69], [11.55, 12.58, 5.41], [6.5, 14.51, 6.13], [4.05, 5.1, 10.5], [4.03, 10.28, 11.85], [8.23, 11.16, 5.93], [5.65, 7.96, 13.6], [8.56, 7.93, 10.68], [12.01, 2.29, 3.83], [11.9, 9.79, 6.8], [8.42, 7.12, 7.0], [8.33, 3.03, 6.31], [11.25, 5.66, 4.36], [9.62, 8.69, 0.28], [7.69, 5.56, 11.79], [1.28, 3.06, 2.47]]}}, "density": {"method": "The volume that VASP's r²SCAN+rVV10 gave after the learned potential's quench.", "known_error": "It was about 4% under the measured density in 32 chalcogenide glasses and films.", "g_per_cm3": 5.33}, "thermal_conductivity": {"method": "Calculated by the harmonic theory of Allen and Feldman, in r²SCAN+rVV10 without spin, by our plane-wave PAW DFT code. That relaxed the cell's atoms again at its volume, to 0.003 eV/Å, and found its force constants by perturbation theory, at 300 eV and Γ. They were interpolated to 4×4×4 wavevectors. The long-ranged forces of the Born charges are left out in this cell, where the filled and empty levels at that k-point, which may be a defect's, lie within 0.5 eV, and the levels there are smeared by 0.05 eV. A mode's diffusivity sums its couplings to the others by the heat flux, and we gave that sum's delta function a Gaussian's standard deviation of 0.32 meV, which is four spacings of the lower half of the modes. The modes have Bose–Einstein statistics, and the structure is frozen at every temperature. Anharmonicity, the long free paths of sound waves, any electrons' heat and a film's interfaces are left out.", "known_error": "It usually reads low, and it failed its check on changes. For about 35 chalcogenide glasses and films at room temperature, it gave a median of about 0.75 of the measured value, and 0.6 to 1.15 for eight in ten. Most bulk selenides read about 0.7, as did Ge₂Sb₂Te₅, the best-measured film, while one laboratory's films and two Te-rich glasses mostly read high. It followed the changes among bulk Ge–Ga–Se glasses, but among like tellurides it did worse than assuming none. Other temperatures are unchecked, and many such glasses soften or crystallise below 600 K.", "at_300_k_w_per_m_k": 0.136, "along_x_y_and_z_at_300_k_w_per_m_k": [0.133, 0.153, 0.122], "by_temperature_w_per_m_k": {"100 K": 0.127, "150 K": 0.132, "200 K": 0.135, "250 K": 0.136, "300 K": 0.136, "400 K": 0.137, "500 K": 0.137, "600 K": 0.137}}, "run_times": ["r²SCAN+rVV10 relaxation, perturbation theory and Allen–Feldman sums in our DFT code (97 atoms): 746 s on 16 vCPUs (AMD EPYC)."]}